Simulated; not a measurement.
{"material": "amorphous Ti₂Y₂O₇ on Ge", "family": "amorphous insulators on silicon, germanium and other cubic channels", "design": {"channel": "Ge", "host": "Ti", "guest": "Y", "share": 0.5, "nitrogen": 0}, "what": "one cell of amorphous Ti₂Y₂O₇", "formula": "Ti18Y18O63", "method": "Quenched from the melt with the learned potential PET-MAD, which also gave the vibrations, and relaxed with its cell in r²SCAN (our DFT code). The gap with vibrations is from one snapshot, so its difference from the gap at rest is noisy. A gap is at Γ. It passes over one filled level for every 20 anions, and up to as many empty ones that are spread over fewer than ten atoms. The optical permittivity is from r²SCAN in VASP.", "check_against_measurements": {"summary": "This method failed its check, against internal photoemission from one group on 12 channels and photoemission from seven groups on silicon. Between channels, a change in the insulator's conduction edge over the channel's valence edge was 0.68 eV off (root mean square), where 0.5 was allowed and predicting no change gives 0.70. A change of insulator was 0.69 eV off for electrons, against 0.64, and 0.87 for holes, against 0.92. Without silica, both were about twice as far off as predicting no change. Against internal photoemission, the conduction edges of insulators other than silica lay 0.5 eV too low on silicon, on average, and 0.5 eV too high on germanium. Barriers for holes were 0.7 eV too high on average, and Al₂O₃'s and HfO₂'s on silicon 0.9 to 2.3 eV too high. Nine of the alloy channels weren't compared, SiGe among them. The channel's gap, which the barrier for electrons subtracts, is unchecked, as are the density, the permittivity and the bonds.", "properties": {}}, "caveats": ["By our own rule, a cell is partly crystallised if its cations' strongest Bragg peak is over half a perfect crystal's. Glassy ones have 0.15 to 0.4 of it, and some lie between.", "The hybrid's gaps of these glasses can miss those of real films by about 2 eV either way. Silica's is 9.9 eV against a measured 8.9 (Afanas'ev and Stesmans, 2000)."], "quench_ps": 14.7, "partly_crystallised": false, "density_g_cm3": 4.313, "optical_permittivity_zz": 4.212, "gap_ev": {"r2scan": 3.698, "hse06": 4.913, "dielectric_dependent_pbe0": 5.559, "dielectric_dependent_pbe0_with_vibrations": 5.307}, "cations": {"Ti": {"anions_around": 5.222, "median_bond_angstrom": 1.916}, "Y": {"anions_around": 6.833, "median_bond_angstrom": 2.319}}, "largest_force_left_ev_angstrom": 0.043, "structure_from_learned_potential": {"lattice_angstrom": [[11.016, 0.0, 0.0], [0.0, 11.016, 0.0], [0.0, 0.0, 11.016]], "sites_fractional": [["O", 0.7142, 0.8898, 0.4954], ["Ti", 0.6906, 0.4013, 0.8381], ["Ti", 0.428, 0.8811, 0.0364], ["Ti", 0.9534, 0.4543, 0.1237], ["O", 0.4196, 0.2758, 0.9244], ["O", 0.0111, 0.202, 0.6733], ["O", 0.6062, 0.4968, 0.9529], ["Ti", 0.2026, 0.5372, 0.1715], ["Ti", 0.6506, 0.9104, 0.6603], ["Y", 0.4662, 0.4082, 0.3101], ["O", 0.21, 0.5803, 0.8379], ["O", 0.2069, 0.9208, 0.5979], ["Ti", 0.0722, 0.3155, 0.5511], ["Y", 0.6087, 0.796, 0.3124], ["O", 0.6943, 0.1646, 0.0641], ["O", 0.5971, 0.4269, 0.4687], ["O", 0.2009, 0.6581, 0.5962], ["O", 0.2989, 0.5257, 0.316], ["Y", 0.421, 0.5615, 0.8787], ["O", 0.3112, 0.4793, 0.0671], ["Y", 0.1804, 0.7378, 0.9581], ["Ti", 0.6962, 0.5666, 0.0894], ["O", 0.5308, 0.6996, 0.4643], ["O", 0.805, 0.8727, 0.0866], ["O", 0.3473, 0.4393, 0.7144], ["Y", 0.9696, 0.5205, 0.8536], ["O", 0.1837, 0.4422, 0.5124], ["Y", 0.0794, 0.0136, 0.0623], ["O", 0.2454, 0.2157, 0.725], ["Ti", 0.8361, 0.756, 0.4939], ["O", 0.2557, 0.7598, 0.3947], ["O", 0.2644, 0.9165, 0.0778], ["Y", 0.6244, 0.5799, 0.6092], ["O", 0.9514, 0.3424, 0.4499], ["O", 0.6332, 0.4531, 0.2143], ["O", 0.3977, 0.7381, 0.9642], ["O", 0.2922, 0.0025, 0.3475], ["Ti", 0.2684, 0.8463, 0.245], ["O", 0.8502, 0.5538, 0.2054], ["O", 0.6229, 0.6918, 0.1428], ["O", 0.0145, 0.8354, 0.0057], ["O", 0.4815, 0.1556, 0.716], ["Y", 0.3114, 0.0162, 0.7437], ["O", 0.6819, 0.9931, 0.2924], ["O", 0.1941, 0.8657, 0.8117], ["O", 0.8647, 0.3954, 0.9838], ["Ti", 0.8426, 0.2257, 0.0351], ["O", 0.4173, 0.9869, 0.9054], ["O", 0.7053, 0.9713, 0.8148], ["Ti", 0.3933, 0.2872, 0.7656], ["O", 0.7887, 0.4911, 0.7509], ["O", 0.7343, 0.2379, 0.851], ["Y", 0.5783, 0.2457, 0.5534], ["O", 0.0005, 0.7058, 0.7873], ["O", 0.2164, 0.7037, 0.1578], ["O", 0.9563, 0.9376, 0.7498], ["O", 0.0665, 0.6045, 0.3203], ["O", 0.1504, 0.1926, 0.441], ["O", 0.1081, 0.3522, 0.9257], ["Ti", 0.1856, 0.5984, 0.4231], ["O", 0.4334, 0.8422, 0.2158], ["O", 0.1601, 0.1506, 0.1952], ["O", 0.8269, 0.7758, 0.3329], ["O", 0.7941, 0.5958, 0.4922], ["O", 0.1888, 0.1226, 0.9272], ["Y", 0.9562, 0.7436, 0.1805], ["Y", 0.7722, 0.4293, 0.3622], ["Y", 0.254, 0.2767, 0.0605], ["Y", 0.3782, 0.766, 0.5721], ["O", 0.7082, 0.0836, 0.6001], ["Ti", 0.0994, 0.2251, 0.8307], ["Y", 0.8522, 0.1079, 0.7436], ["O", 0.4676, 0.65, 0.7097], ["Ti", 0.7304, 0.0046, 0.1351], ["O", 0.415, 0.235, 0.4423], ["Ti", 0.203, 0.5154, 0.6843], ["O", 0.5827, 0.9638, 0.0611], ["Ti", 0.295, 0.1662, 0.3414], ["O", 0.9528, 0.1525, 0.9183], ["O", 0.0523, 0.5764, 0.0527], ["Ti", 0.0721, 0.8323, 0.7001], ["O", 0.5704, 0.3827, 0.723], ["O", 0.3722, 0.2576, 0.218], ["O", 0.9, 0.0962, 0.141], ["O", 0.7284, 0.7622, 0.6821], ["O", 0.0873, 0.894, 0.2487], ["O", 0.8684, 0.3175, 0.1921], ["Y", 0.5711, 0.1068, 0.9111], ["O", 0.0602, 0.4258, 0.6986], ["O", 0.1004, 0.3897, 0.1881], ["O", 0.9234, 0.0593, 0.4188], ["Y", 0.8426, 0.8091, 0.8855], ["Y", 0.9988, 0.2098, 0.294], ["Ti", 0.7615, 0.0586, 0.4318], ["O", 0.7194, 0.2165, 0.4062], ["O", 0.9905, 0.8087, 0.5353], ["O", 0.8181, 0.636, 0.9798], ["O", 0.487, 0.9154, 0.6508], ["Y", 0.1015, 0.9564, 0.4384]]}, "structure_after_r2scan": {"lattice_angstrom": [[10.802, -0.064, -0.083], [-0.064, 11.265, -0.027], [-0.083, -0.027, 10.98]], "sites_fractional": [["O", 0.7158, 0.8921, 0.4944], ["Ti", 0.6907, 0.4002, 0.8402], ["Ti", 0.427, 0.8843, 0.0336], ["Ti", 0.9548, 0.4536, 0.1223], ["O", 0.4228, 0.2652, 0.9284], ["O", 0.0077, 0.2102, 0.6751], ["O", 0.6049, 0.4943, 0.9527], ["Ti", 0.2081, 0.538, 0.1665], ["Ti", 0.6516, 0.91, 0.6573], ["Y", 0.4666, 0.4027, 0.3134], ["O", 0.2031, 0.5857, 0.8366], ["O", 0.2053, 0.9182, 0.5956], ["Ti", 0.0769, 0.3182, 0.5519], ["Y", 0.608, 0.7965, 0.3121], ["O", 0.6913, 0.1652, 0.0648], ["O", 0.6008, 0.4246, 0.4724], ["O", 0.2011, 0.6555, 0.592], ["O", 0.3049, 0.5254, 0.3137], ["Y", 0.4184, 0.5651, 0.8841], ["O", 0.3173, 0.477, 0.0646], ["Y", 0.1785, 0.7426, 0.9564], ["Ti", 0.6942, 0.5638, 0.0931], ["O", 0.5349, 0.7007, 0.4676], ["O", 0.8041, 0.8757, 0.0906], ["O", 0.3433, 0.4368, 0.7324], ["Y", 0.9727, 0.5255, 0.8515], ["O", 0.1928, 0.4414, 0.5127], ["Y", 0.0769, 0.0126, 0.0643], ["O", 0.2456, 0.2138, 0.7252], ["Ti", 0.8309, 0.7549, 0.4964], ["O", 0.26, 0.7567, 0.3928], ["O", 0.2606, 0.914, 0.0764], ["Y", 0.6247, 0.578, 0.6111], ["O", 0.9548, 0.3454, 0.4479], ["O", 0.6325, 0.4503, 0.2158], ["O", 0.3984, 0.742, 0.9629], ["O", 0.2888, 0.0012, 0.3484], ["Ti", 0.268, 0.8431, 0.2438], ["O", 0.8505, 0.5504, 0.2055], ["O", 0.6184, 0.6845, 0.1482], ["O", 0.0112, 0.8362, 0.005], ["O", 0.483, 0.1556, 0.7166], ["Y", 0.311, 0.0185, 0.738], ["O", 0.6795, 0.9931, 0.2921], ["O", 0.1961, 0.8669, 0.8097], ["O", 0.8639, 0.3985, 0.9805], ["Ti", 0.8398, 0.2286, 0.0325], ["O", 0.4133, 0.9863, 0.9026], ["O", 0.7062, 0.9708, 0.8127], ["Ti", 0.397, 0.2864, 0.7703], ["O", 0.7852, 0.4942, 0.7532], ["O", 0.7347, 0.2386, 0.8519], ["Y", 0.5814, 0.2447, 0.5556], ["O", 0.9958, 0.7112, 0.7886], ["O", 0.2244, 0.701, 0.1546], ["O", 0.957, 0.9412, 0.7493], ["O", 0.0692, 0.6031, 0.3167], ["O", 0.1524, 0.197, 0.4422], ["O", 0.1129, 0.3517, 0.9206], ["Ti", 0.1908, 0.5965, 0.4204], ["O", 0.4352, 0.8486, 0.2141], ["O", 0.1585, 0.15, 0.1979], ["O", 0.8219, 0.7711, 0.3329], ["O", 0.7962, 0.5958, 0.4943], ["O", 0.1886, 0.1234, 0.9327], ["Y", 0.9474, 0.74, 0.1763], ["Y", 0.7758, 0.4323, 0.3651], ["Y", 0.2558, 0.2767, 0.0628], ["Y", 0.3786, 0.7649, 0.5738], ["O", 0.7071, 0.0824, 0.5987], ["Ti", 0.1011, 0.2227, 0.8326], ["Y", 0.8523, 0.1073, 0.7447], ["O", 0.4642, 0.6456, 0.7094], ["Ti", 0.7329, 0.0078, 0.1366], ["O", 0.4169, 0.232, 0.445], ["Ti", 0.2044, 0.5174, 0.6831], ["O", 0.5836, 0.9653, 0.0575], ["Ti", 0.2939, 0.162, 0.3419], ["O", 0.9511, 0.1538, 0.9208], ["O", 0.053, 0.5764, 0.0511], ["Ti", 0.0693, 0.8347, 0.6997], ["O", 0.5686, 0.3782, 0.7234], ["O", 0.3737, 0.2547, 0.2211], ["O", 0.8983, 0.0989, 0.1417], ["O", 0.7283, 0.7636, 0.679], ["O", 0.0856, 0.8869, 0.2462], ["O", 0.8688, 0.3181, 0.188], ["Y", 0.5706, 0.1047, 0.9085], ["O", 0.0566, 0.435, 0.692], ["O", 0.1051, 0.3914, 0.1837], ["O", 0.9251, 0.0603, 0.4163], ["Y", 0.8388, 0.8101, 0.8862], ["Y", 0.9969, 0.2112, 0.2952], ["Ti", 0.7602, 0.0604, 0.4311], ["O", 0.7231, 0.2159, 0.406], ["O", 0.9881, 0.8085, 0.5343], ["O", 0.8155, 0.6422, 0.9871], ["O", 0.4851, 0.916, 0.6501], ["Y", 0.0977, 0.9514, 0.4343]]}, "run_times": ["r²SCAN and HSE06 on the channel's crystal in our DFT code (8 atoms): 44 s on 16 vCPUs (Intel Xeon).", "melt, quench and vibrations of the glass with PET-MAD, 6 runs (99 atoms): 2,020 to 2,360 s each on 4 vCPUs (AMD EPYC).", "r²SCAN relaxation of the glass in our DFT code, 6 runs (99 atoms): 101 to 805 s each on 16 vCPUs (AMD EPYC, Intel Xeon).", "levels of the glass in our DFT code, once with HSE06 and twice with dielectric-dependent PBE0, 6 runs (99 atoms): 215 to 1,195 s each on 16 vCPUs (AMD EPYC, Intel Xeon).", "melt and quench of the insulator on the channel with PET-MAD, 10 runs (225 atoms): 624 to 1,137 s each on 16 vCPUs (AMD EPYC, Intel Xeon).", "r²SCAN relaxation of the stack in our DFT code, 10 runs (225 atoms): 252 to 705 s each on 16 vCPUs (AMD EPYC, Intel Xeon)."]}